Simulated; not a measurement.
{"formula": "Rb2Cu2Si8O19", "space_group": "P2_1/m", "property": "orbital make-up of the electronic states", "method": {"name": "r²SCAN+U (U = 3 eV on Cu), with Löwdin's projections of the states", "program": "our DFT code", "known_error": "In our tests on eleven compounds of Cr to Ni, VASP's U, which acts on other orbitals than our DFT code's, gave the d states 1 to 9 points more of the valence edge, in one made the lowest empty state another band's, and moved the d states' centre up by up to 0.4 eV and the anion's p down by up to 0.6 in the five where those were compared, while another choice of orbitals often changes a share by 10 to 60% of itself."}, "notes": ["Our DFT code projects the states on free atoms' orbitals, made orthogonal by Löwdin's method, and our own script averages over energy, so counts and shares are approximate.", "A shell's centre is the mean energy of the middle 80% of its filled states, over all its element's atoms, and its marks are the means around their 10% and 90% points. Its count includes its share of the bonds, so a formally empty shell has one too.", "What a shell has below the lowest energy that is counted, as in the 2s bands of N, O and F, is left out, so its count can be short.", "Energies are from the valence-band top, and states are counted down to −12 eV, or −17 for Rb 4p. A shell may have gaps between its marks, so its centre is a mean and needn't be a level. Weight in a distant band can pull a mark far out, and the centre too.", "The U lowers the filled states of the shell that it acts on and raises the empty ones, so these figures depend on its size.", "The shares of the highest filled and the lowest empty state are means over any states that are degenerate with them. Those within 0.3 eV can differ, since a flatter band nearby can outweigh that state.", "The rest of the states lies in shells that aren't named, such as most elements' outer s, or in no orbital, as between the atoms. Most metals' empty p shells aren't projected on, so their neighbours' counts and shares take in part of that weight.", "These states are calculated without spin–orbit coupling, which would split Rb 4p.", "The remaining notes are on the crystal's structure and ground state.", "In our tests on ten oxides and oxychlorides of divalent Cu, the gap in r²SCAN with a U missed measured ones by 0.4 eV on average, and was from 1.0 too narrow to 0.4 too wide.", "r²SCAN+U can choose the wrong magnetic order, or give one to a crystal that really has none."], "caution": "The crystal's structure or ground state is in some doubt; see the notes after the results.", "structure": {"cell": {"a": 9.832, "b": 8.41, "c": 11.517, "beta": 95.47}, "sites": [["Rb", "2e", 0.0314, 0.25, 0.5609], ["Rb", "2e", 0.399, 0.25, 0.0263], ["Cu", "4f", 0.3494, 0.0083, 0.5187], ["Si", "4f", 0.0689, 0.0649, 0.889], ["Si", "4f", 0.1552, 0.0688, 0.2846], ["Si", "4f", 0.3104, 0.562, 0.7754], ["Si", "4f", 0.4219, 0.5658, 0.2595], ["O", "2a", 0, 0, 0], ["O", "2e", 0.1096, 0.25, 0.9098], ["O", "2e", 0.1022, 0.25, 0.258], ["O", "2e", 0.6208, 0.25, 0.7619], ["O", "2e", 0.652, 0.25, 0.219], ["O", "4f", 0.0345, 0.5486, 0.227], ["O", "4f", 0.1845, 0.0268, 0.4187], ["O", "4f", 0.2107, 0.5283, 0.8786], ["O", "4f", 0.2504, 0.0046, 0.6528], ["O", "4f", 0.2904, 0.0426, 0.2125], ["O", "4f", 0.4567, 0.0247, 0.8236], ["O", "4f", 0.4696, 0.5244, 0.3936]], "relaxed_in": "r²SCAN+U (U = 3 eV on Cu)", "starting_structure": "a measured one from the Crystallography Open Database"}, "values": {"filled_shells": {"Rb 4p": {"electrons_per_atom": 6.0, "centre_eV": -8.76, "lower_mark_eV": -9.3, "upper_mark_eV": -8.2}, "Cu 3d": {"electrons_per_atom": 9.2, "centre_eV": -2.93, "lower_mark_eV": -5.0, "upper_mark_eV": -1.0}, "Si 3p": {"electrons_per_atom": 0.9, "centre_eV": -5.27, "lower_mark_eV": -7.9, "upper_mark_eV": -2.3}, "O 2p": {"electrons_per_atom": 5.2, "centre_eV": -3.38, "lower_mark_eV": -7.2, "upper_mark_eV": -0.9}}, "shares_within_0.3_eV_of_the_valence_band_top_percent": {"O 2p": 70, "Cu 3d": 22, "Si 3p": 2, "the rest": 5}, "shares_within_0.3_eV_of_the_conduction_band_bottom_percent": {"Cu 3d": 68, "O 2p": 24, "Si 3p": 2, "the rest": 6}, "shares_of_the_highest_filled_state_percent": {"O 2p": 70, "Cu 3d": 23, "Si 3p": 2, "the rest": 5}, "shares_of_the_lowest_empty_state_percent": {"Cu 3d": 68, "O 2p": 23, "Si 3p": 2, "the rest": 7}}, "ground_state": {"method": "r²SCAN+U", "program": "our DFT code", "energy_above_hull_meV_per_atom": 0, "magnetic_order": "antiferromagnetic"}, "notes_on_the_results": {"notes": ["The highest energy at which Rb 4p holds most of the states is −8.13 eV, with no empty range between that and the next filled states.", "The remaining notes are on the crystal's structure and ground state.", "The electrons with a U may settle in several states, and this is the lowest that a search found in this cell."]}, "run_times": {"this_property": ["Our DFT code, r²SCAN+U single point with density of states (62 atoms, 3×3×3 k-mesh, 210-point k-mesh for the density of states, spin-polarised): 21 min on 16 vCPUs (Intel Xeon)."]}}